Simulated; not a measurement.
{"formula": "LuAuIn", "space_group": "P-62m", "property": "phonon-limited electrical resistivity", "method": {"name": "An attempt at harmonic phonons and their coupling to the electrons by linear response in r²SCAN, without spin–orbit coupling, and then at the Boltzmann equation, whose result our own script scales to the converged plasma energy", "program": "dft", "known_error": "In our tests, several metals that have been made had an imaginary phonon in PBEsol, and of the 48 that didn't, three had one in r²SCAN."}, "notes": ["The DFT code relaxed the crystal again in r²SCAN, where its volume is the same. Linear response gave its harmonic phonons and their coupling to the electrons, on a mesh that stands for a supercell 12 Å wide. The electrons' smearing of 0.4 eV, with which the phonons were calculated, can hide a weak charge-density wave. For the sums over the Fermi surface, the phonons and their coupling were interpolated onto a much denser mesh.", "Spin–orbit coupling is left out, which may matter with Au."], "caution": "Some of these results are doubtful; see the notes after them.", "values": {"resistivity_300K_microohm_cm": null}, "structure": {"cell": {"a": 7.67, "c": 3.847}, "sites": [["Lu", "3f", 0.4015, 0, 0], ["Au", "1a", 0, 0, 0], ["Au", "2d", "1/3", "2/3", 0.5], ["In", "3g", 0.735, 0, 0.5]], "relaxed_in": "r²SCAN", "starting_structure": "a calculated one from the Materials Project"}, "ground_state": {"method": "r²SCAN", "program": "dft", "energy_above_hull_meV_per_atom": 0, "magnetic_order": "none"}, "notes_on_the_results": {"notes": ["No value is given. In r²SCAN it has an imaginary harmonic phonon, of 1.6i meV at q = (0, 0, 0.5) in the reciprocal axes of the cell that is given, which is small enough to be an error of the meshes or the functional. In that phonon, Au has 75% of the atoms' mean square displacement and Lu 25%. That displacement is 75% along c and 25% in the plane of a and b. Of the mean square motion between Au and its nearest neighbours (In and Lu), 5% is along the bonds and the rest across them. There were 3 runs, in which the phonons' mesh, the k-points and the Fermi surface's mesh stood for supercells of the following widths. At 12, 35 and 92 Å, some phonons came out imaginary between the calculated wavevectors, and λ was 0.26. At 15, 31 and 92 Å, a calculated phonon was imaginary, at 1.7i meV. At 15, 46 and 92 Å, a calculated phonon was imaginary, at 1.6i meV. The last run that gave numbers is the one at 12, 35 and 92 Å.", "The run's numbers follow all the same. They may be far off.", "By the Boltzmann equation, phonons give a perfect crystal 28.4 μΩ cm at 300 K, as the inverse of its mean conductivity. It is 72.5 in the plane of a and b, and 12.8 along c.", "Carriers, in r²SCAN: a plasma energy of 3.73 eV, 0.28 states per eV per atom at the Fermi level, and a root mean square speed of 0.64 × 10⁶ m/s. The plasma energy is a root mean square over directions. It is 1.99 in the plane of a and b, and 5.82 along c.", "Scattering: λ = 0.26, and λ_tr = 0.34 with each collision counted by how much it turns the current. Half of λ_tr comes from phonons under 7.8 meV. The lifetime, by Drude's formula, is 12.4 fs.", "In μΩ cm, the resistivity is 1207 λ_tr over the square of the plasma energy in eV, times 0.99 for how fully 300 K excites the phonons, and times 0.97 for the rest: the current favours the states that scatter least, and the bands change within kT of the Fermi level. With only the temperature and the phonons' excitation changed, as in Ziman's formula, it rises by 0.342% per K at 300 K, and falls to 6.23 μΩ cm at 77 K, where that formula errs high. Half of the resistivity at 77 K comes from phonons under 7.4 meV.", "The mean free path, weighted by the current, is 9.37 nm. A square wire 8 nm wide along c, the best of three directions at right angles, would have 16.0 μΩ cm, if its walls scatter every electron diffusely. Wires in other directions may differ: in our two tests on cubic metals, they gave up to 7% more in NiAl, and about twice as much in ReO₃.", "By Drude's formula, the resistivity is scaled from the plasma energy on the Fermi surface's mesh to the converged one. The mean free path isn't scaled, and its change with the mesh isn't given. With an eighth of the points on the mesh for the Fermi surface, the resistivity comes out 3% lower, and changes by up to 3% along single directions, and the wire's differs by 3%. The full mesh's density of states is within 3% of the converged one. These numbers are from the run at 12, 35 and 92 Å. The usual correction of the interpolated phonons, from a finer mesh of k-points, couldn't be had, so they are interpolated plainly, which can put λ a fifth or more off."]}, "run_times": {"this_property": ["r²SCAN single point, 2 runs (9 atoms): 5 s (54 k-points) and 39 s (637 k-points) on 4 vCPUs.", "r²SCAN relaxation (9 atoms, 250 k-points, 5 steps): 44 s on 4 vCPUs (Intel Xeon).", "r²SCAN relaxation (9 atoms, 637 k-points, 5 steps): 15 s on 16 vCPUs (Intel Xeon).", "r²SCAN DFPT electron–phonon coupling with its ground state, Boltzmann resistivity and Eliashberg equations (9 atoms, 324 k-points, 12-point q-mesh, 6,144-point fine k- and q-mesh): 8.0 min on 60 vCPUs (AMD EPYC).", "r²SCAN DFPT electron–phonon coupling with its ground state, Boltzmann resistivity and Eliashberg equations, completed despite an imaginary phonon, 2 runs (9 atoms, 16-point q-mesh, 3,456-point fine k- and q-mesh): 6.4 min (128 k-points) and 9.1 min (432 k-points) on 60 vCPUs (AMD EPYC).", "Together these used 24 vCPU-hours."]}}